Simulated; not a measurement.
{"material": "amorphous SiO₂/largely crystalline HfO₂ with an oxide layer of 75% Yb and 25% Ta", "family": "dipole layers between amorphous silica and largely crystalline hafnia", "design": {"dopant": "Yb", "codopant": "Ta", "share": 25}, "added_cations_1e14_per_cm2": {"Ta": 1.81, "Yb": 5.44}, "method": "Learned potentials made this structure. NEP89 quenched the two films, and PET-MAD relaxed them, and then, with every mass set to 25 u, melted the middle of the stack at 5000 K, held it at 3200 K for 4.5 ps, cooled it to 1400 K in 9 ps and then to 100 K, and relaxed it. r²SCAN in VASP at 420 eV (PAW, Γ point, dipole correction) then relaxed it for up to 12 steps, towards 0.12 eV/Å. Atoms tagged 0 stayed where the potentials put them, and those tagged 2 moved as one body. A threshold shift is the vacuum step of a blank, which is the same stack with a layer of HfO₂, less this stack's. The learned potential is poor for open 4f shells, so it melted Lu in place of Yb, and only the DFT relaxation tells the two apart. There Yb is trivalent, with its 4f electrons held in the core, so their levels are left out of the gap. Our DFT code has no PAW file of Eu, Gd or Yb with 4f in the core, so VASP calculated these cells. The undoped ones are our DFT code's.", "check_against_measurements": "This method missed its check: for six elements, differences between mean shifts were 0.32 V off, where 0.25 was allowed and predicting no change gives 0.44. That supports a large change's direction, and not its size. The other quantities are unchecked. No measured shift was compared for Yb.", "limits": "There is no silicon channel, gate metal or fixed charge, and the layer was put at the interface by hand. The potentials have no explicit long-range electrostatics. PET-MAD's energies favour large dipoles more than r²SCAN's do, so it probably exaggerates differences between layers. The slab's free faces can set its gap. The melt's height is fixed by an assumed volume for each oxide, which the added thickness mostly repeats.", "note": "This is one small glass. Its step scatters from glass to glass by 0.6 to 1.2 V, depending on the layer, so only the mean of many is a prediction. A state's shares are of its weight inside VASP's PAW spheres, and another division would give other shares.", "zero_of_the_shifts": "The blank only adds HfO₂ to HfO₂, which should shift nothing, yet its vacuum step lies 0.26 ± 0.05 V from that of the stack with no layer, for an unknown cause. So the zero of these shifts is unsure by about that much, and those from the blank were mostly more negative than the measured ones.", "threshold_shift_of_all_cells_V": {"mean": 0.003, "standard_error": 0.075, "cells": 128, "mean_from_the_stack_with_no_layer": 0.268}, "r2SCAN": {"vacuum_step_hafnia_less_silica_eV": -1.953, "slab_gap_eV": 3.338, "highest_filled_state_shares": {"O": 0.91, "Si": 0.0, "Hf": 0.0, "Yb": 0.08, "Ta": 0.0}, "lowest_empty_state_shares": {"O": 0.19, "Si": 0.0, "Hf": 0.8, "Yb": 0.0, "Ta": 0.0}, "threshold_shift_V": 0.131, "largest_force_left_eV_per_angstrom": 0.102, "dopants": {"Ta": {"effective_coordination_number": 5.59, "oxygen_bond_angstrom": 1.966, "share_of_its_oxygens_on_Si": 0.17, "share_of_its_oxygens_on_Hf": 0.58}, "Yb": {"effective_coordination_number": 5.08, "oxygen_bond_angstrom": 2.184, "share_of_its_oxygens_on_Si": 0.42, "share_of_its_oxygens_on_Hf": 0.42}}, "Si_O_Si_bridges": 42, "oxygens_on_one_Si": 12, "O_O_bonds": 0}, "structure_from_the_learned_potentials": {"cell_angstrom": [10.5, 10.5, 29.0], "elements": "O O Si O O O O O O Si Si Si Si O O Si O Si O O O Si Si O O Si O O Si O O O O Si O Si Si O O Si O O O O O O O O Si O O O Si O O O O Si Si Si Si O Si Si O O O O O Si O O Hf O O Hf O Hf Hf O O O Hf Hf O O Hf O Hf O Hf O O O Hf O Hf O O O O O Hf O O O O O O O O O O O O O O O O Hf O O Hf Hf O O O Hf O O Hf Hf O O O Hf O O Hf Hf O Hf Hf Hf O O O O O O Yb O O Yb Ta Yb O Ta Yb Yb O O O Yb O O", "tags": "1100100101001000111011101110101010011110011010010110010101100001001110102121212121212111222222121111122122221112111121111112112222112222122121221111111111111111111111", "positions_angstrom": [[2.158, 6.767, 10.47], [4.469, 8.637, 9.893], [0.344, 5.976, 6.159], [9.718, 9.804, 5.348], [2.957, 2.077, 8.749], [4.152, 6.838, 7.846], [7.251, 0.693, 5.232], [3.928, 4.502, 12.867], [0.529, 8.757, 7.466], [8.486, 10.07, 10.534], [0.458, 9.596, 8.838], [3.5, 6.407, 6.419], [4.459, 3.099, 12.245], [6.832, 5.11, 6.709], [0.654, 3.058, 7.891], [5.507, 4.121, 6.577], [7.107, 10.312, 9.712], [9.226, 7.731, 12.208], [8.087, 5.465, 9.178], [6.113, 8.684, 7.852], [0.279, 8.087, 11.927], [3.93, 3.352, 9.163], [9.223, 5.174, 10.321], [4.323, 5.068, 5.962], [8.963, 6.235, 11.558], [1.666, 8.148, 11.111], [5.959, 2.786, 12.833], [5.189, 3.599, 8.086], [1.334, 2.001, 8.873], [5.562, 2.706, 5.706], [9.058, 0.987, 11.096], [8.28, 10.356, 7.435], [4.828, 10.075, 12.332], [6.818, 10.139, 8.118], [4.544, 0.043, 5.316], [1.698, 5.227, 10.303], [5.451, 3.065, 16.796], [8.943, 7.519, 13.785], [9.546, 9.328, 9.565], [5.759, 1.071, 5.869], [3.595, 9.379, 7.466], [5.158, 7.449, 12.198], [4.57, 3.063, 10.626], [9.48, 6.137, 7.089], [5.772, 4.245, 17.904], [8.721, 3.647, 7.439], [3.735, 7.748, 5.457], [1.59, 9.211, 9.894], [0.486, 8.895, 5.832], [0.827, 2.256, 10.381], [0.186, 5.337, 9.632], [1.92, 6.02, 6.637], [4.563, 8.34, 8.27], [6.828, 5.183, 13.645], [1.916, 9.595, 5.387], [2.842, 4.567, 9.322], [0.292, 7.362, 5.263], [4.43, 8.709, 11.552], [6.664, 3.605, 14.041], [8.717, 0.44, 5.964], [3.476, 9.358, 5.838], [0.119, 4.393, 5.68], [10.071, 3.192, 6.674], [9.986, 2.329, 11.283], [9.642, 1.796, 5.962], [0.574, 0.648, 8.462], [0.004, 2.316, 12.814], [2.83, 8.678, 12.086], [3.393, 2.031, 12.896], [8.234, 5.179, 7.576], [8.291, 8.971, 11.72], [5.866, 0.78, 7.465], [6.744, 5.943, 22.241], [3.999, 8.453, 18.733], [4.996, 7.057, 21.95], [0.265, 7.464, 18.587], [6.743, 4.57, 23.714], [5.137, 3.846, 19.826], [1.497, 3.28, 23.342], [6.492, 5.626, 20.058], [3.246, 4.571, 23.712], [6.374, 8.455, 19.937], [8.496, 8.53, 23.337], [1.557, 9.905, 16.294], [1.498, 9.785, 21.755], [2.365, 1.089, 15.259], [7.572, 5.768, 17.939], [10.457, 10.053, 15.216], [3.244, 5.943, 22.239], [3.245, 9.82, 23.713], [10.246, 0.697, 22.237], [10.245, 4.573, 23.714], [3.246, 2.13, 23.768], [6.746, 7.38, 23.766], [5.055, 7.023, 19.576], [1.497, 4.534, 21.758], [4.695, 8.249, 16.639], [3.996, 2.477, 17.139], [0.131, 5.911, 20.058], [5.363, 0.792, 15.0], [10.102, 1.359, 20.065], [8.494, 4.535, 21.759], [8.496, 3.279, 23.341], [5.754, 6.81, 17.719], [10.246, 2.132, 23.766], [3.245, 7.379, 23.764], [4.996, 1.808, 21.951], [10.246, 7.382, 23.765], [1.791, 6.164, 18.056], [8.637, 7.388, 18.603], [1.244, 3.533, 18.064], [8.494, 9.784, 21.753], [10.202, 9.149, 19.733], [1.394, 0.952, 17.663], [3.289, 3.313, 19.826], [0.252, 7.738, 16.521], [8.495, 7.059, 21.95], [2.628, 4.131, 15.564], [8.679, 4.214, 18.569], [8.169, 9.33, 19.519], [3.496, 5.854, 20.136], [6.768, 2.801, 20.163], [8.655, 3.0, 20.044], [6.745, 0.694, 22.241], [0.572, 5.378, 14.36], [3.2, 0.417, 20.08], [10.245, 9.823, 23.707], [1.497, 8.53, 23.338], [4.995, 9.781, 21.756], [1.497, 1.811, 21.951], [1.24, 0.094, 19.472], [1.804, 4.731, 19.516], [4.996, 4.532, 21.756], [6.746, 2.13, 23.767], [6.746, 9.821, 23.712], [4.996, 8.527, 23.34], [1.61, 9.053, 18.219], [8.495, 1.81, 21.95], [3.245, 0.694, 22.242], [3.86, 0.315, 13.942], [1.495, 7.06, 21.949], [4.989, 10.1, 19.532], [10.244, 5.945, 22.242], [4.996, 3.279, 23.339], [8.285, 6.132, 16.157], [8.02, 0.109, 14.986], [9.104, 3.667, 10.953], [0.418, 2.74, 15.547], [5.209, 10.212, 17.553], [1.495, 4.522, 11.697], [4.936, 6.122, 13.7], [3.274, 9.261, 15.412], [3.89, 6.756, 15.494], [1.844, 6.11, 15.899], [6.686, 0.219, 16.286], [8.843, 8.55, 15.678], [6.82, 0.357, 20.072], [2.031, 2.64, 16.586], [8.97, 5.371, 14.324], [1.678, 3.677, 13.554], [5.628, 3.693, 15.313], [8.171, 3.177, 14.418], [8.063, 9.944, 17.612], [9.606, 1.493, 14.547], [6.389, 8.712, 15.763], [6.68, 1.999, 17.02]]}, "structure_after_r2SCAN": {"cell_angstrom": [10.5, 10.5, 29.0], "elements": "O O Si O O O O O O Si Si Si Si O O Si O Si O O O Si Si O O Si O O Si O O O O Si O Si Si O O Si O O O O O O O O Si O O O Si O O O O Si Si Si Si O Si Si O O O O O Si O O Hf O O Hf O Hf Hf O O O Hf Hf O O Hf O Hf O Hf O O O Hf O Hf O O O O O Hf O O O O O O O O O O O O O O O O Hf O O Hf Hf O O O Hf O O Hf Hf O O O Hf O O Hf Hf O Hf Hf Hf O O O O O O Yb O O Yb Ta Yb O Ta Yb Yb O O O Yb O O", "tags": "1100100101001000111011101110101010011110011010010110010101100001001110102121212121212111222222121111122122221112111121111112112222112222122121221111111111111111111111", "positions_angstrom": [[2.231, 6.78, 10.507], [4.487, 8.623, 9.87], [0.344, 5.976, 6.159], [9.718, 9.804, 5.348], [2.975, 2.065, 8.676], [4.152, 6.838, 7.846], [7.251, 0.693, 5.232], [4.126, 4.321, 12.8], [0.529, 8.757, 7.466], [8.504, 10.073, 10.539], [0.458, 9.596, 8.838], [3.5, 6.407, 6.419], [4.648, 2.92, 12.157], [6.832, 5.11, 6.709], [0.654, 3.058, 7.891], [5.507, 4.121, 6.577], [7.124, 10.31, 9.714], [9.344, 7.747, 12.176], [8.146, 5.44, 9.192], [6.113, 8.684, 7.852], [0.388, 8.168, 11.938], [3.956, 3.311, 9.136], [9.324, 5.162, 10.293], [4.323, 5.068, 5.962], [9.126, 6.251, 11.512], [1.763, 8.191, 11.098], [6.18, 2.612, 12.657], [5.189, 3.599, 8.086], [1.362, 1.989, 8.835], [5.562, 2.706, 5.706], [9.112, 0.989, 11.081], [8.28, 10.356, 7.435], [5.098, 9.926, 12.281], [6.818, 10.139, 8.118], [4.544, 0.043, 5.316], [1.788, 5.235, 10.295], [5.781, 2.929, 16.591], [9.125, 7.435, 13.741], [9.556, 9.32, 9.566], [5.759, 1.071, 5.869], [3.595, 9.379, 7.466], [5.181, 7.276, 12.078], [4.642, 2.919, 10.545], [9.48, 6.137, 7.089], [6.173, 4.099, 17.694], [8.721, 3.647, 7.439], [3.735, 7.748, 5.457], [1.628, 9.217, 9.861], [0.486, 8.895, 5.832], [0.907, 2.242, 10.353], [0.284, 5.336, 9.602], [1.92, 6.02, 6.637], [4.563, 8.34, 8.27], [7.101, 5.015, 13.388], [1.916, 9.595, 5.387], [2.92, 4.56, 9.322], [0.292, 7.362, 5.263], [4.548, 8.62, 11.507], [6.934, 3.449, 13.826], [8.717, 0.44, 5.964], [3.476, 9.358, 5.838], [0.119, 4.393, 5.68], [10.071, 3.192, 6.674], [10.082, 2.303, 11.269], [9.642, 1.796, 5.962], [0.574, 0.648, 8.462], [0.194, 2.232, 12.768], [2.946, 8.74, 12.062], [3.593, 1.851, 12.816], [8.234, 5.179, 7.576], [8.352, 8.955, 11.721], [5.866, 0.78, 7.465], [7.19, 5.79, 22.024], [4.409, 8.302, 18.625], [5.442, 6.903, 21.733], [0.65, 7.275, 18.413], [7.189, 4.417, 23.496], [5.571, 3.72, 19.618], [1.943, 3.126, 23.124], [6.931, 5.49, 19.854], [3.692, 4.417, 23.495], [6.817, 8.319, 19.73], [8.942, 8.376, 23.12], [1.852, 9.7, 16.174], [1.944, 9.631, 21.537], [2.618, 0.902, 15.155], [7.944, 5.599, 17.751], [10.721, 9.913, 15.166], [3.69, 5.79, 22.021], [3.691, 9.667, 23.496], [10.692, 0.543, 22.02], [10.691, 4.419, 23.497], [3.692, 1.976, 23.551], [7.192, 7.226, 23.549], [5.492, 6.888, 19.412], [1.943, 4.381, 21.54], [5.017, 8.077, 16.511], [4.326, 2.352, 16.96], [0.54, 5.748, 19.891], [5.606, 0.658, 14.831], [10.526, 1.133, 19.894], [8.94, 4.381, 21.541], [8.942, 3.126, 23.124], [6.141, 6.669, 17.552], [10.692, 1.978, 23.548], [3.691, 7.226, 23.546], [5.442, 1.654, 21.733], [10.692, 7.229, 23.548], [2.138, 5.943, 17.858], [9.041, 7.242, 18.351], [1.573, 3.265, 18.047], [8.94, 9.631, 21.536], [10.604, 8.947, 19.54], [1.754, 0.726, 17.542], [3.738, 3.184, 19.649], [0.637, 7.601, 16.363], [8.941, 6.905, 21.732], [2.863, 3.975, 15.462], [9.062, 4.055, 18.377], [8.588, 9.193, 19.306], [3.926, 5.704, 19.93], [7.199, 2.676, 19.984], [9.08, 2.822, 19.822], [7.191, 0.54, 22.023], [0.822, 5.233, 14.244], [3.638, 0.243, 19.9], [10.691, 9.669, 23.49], [1.943, 8.376, 23.12], [5.441, 9.628, 21.539], [1.943, 1.658, 21.733], [1.673, -0.142, 19.32], [2.224, 4.557, 19.343], [5.442, 4.379, 21.538], [7.192, 1.976, 23.549], [7.192, 9.667, 23.495], [5.442, 8.374, 23.122], [2.034, 8.823, 18.076], [8.941, 1.657, 21.732], [3.691, 0.54, 22.024], [4.072, 0.137, 13.838], [1.941, 6.906, 21.731], [5.421, 9.95, 19.341], [10.69, 5.791, 22.024], [5.442, 3.125, 23.122], [8.6, 5.95, 15.97], [8.304, -0.093, 14.777], [9.222, 3.674, 10.985], [0.683, 2.576, 15.492], [5.54, 10.049, 17.375], [1.61, 4.485, 11.669], [5.194, 5.935, 13.586], [3.582, 9.091, 15.304], [4.209, 6.588, 15.39], [2.137, 5.98, 15.716], [6.952, 0.06, 16.044], [9.146, 8.392, 15.651], [7.259, 0.219, 19.878], [2.32, 2.457, 16.483], [9.234, 5.256, 14.094], [1.915, 3.535, 13.448], [5.911, 3.58, 15.11], [8.428, 3.018, 14.237], [8.392, 9.791, 17.416], [9.862, 1.348, 14.489], [6.67, 8.544, 15.596], [7.007, 1.849, 16.778]]}, "run_times": ["melt and quench of 2 cells with the learned potential PET-MAD, 64 runs (166 atoms): 2,061 to 5,567 s each on 4 vCPUs (AMD EPYC, Intel Xeon).", "r²SCAN relaxation in VASP, 128 runs (166 atoms): 935 to 7,889 s each on 16 vCPUs (AMD EPYC, Intel Xeon).", "HSE06 single point in VASP, 4 runs (166 atoms): 1,552 to 1,945 s each on 16 vCPUs (AMD EPYC)."]}